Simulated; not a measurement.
{"formula": "EuAl3(BO3)4", "space_group": "C2", "property": "orbital make-up of the electronic states", "method": {"name": "r²SCAN, with Löwdin's projections of the states", "program": "our DFT code", "known_error": "In our tests on 61 crystals, our DFT code and VASP agreed within 0.05 eV on a centre and 1 point on a share nine times in ten, but another choice of orbitals often changes a share by 10 to 60% of itself, and typically moves a centre by 0.1 eV, or by 0.3 for an early metal's d and 0.7 for a metal's p."}, "notes": ["Our DFT code projects the states on free atoms' orbitals, made orthogonal by Löwdin's method, and our own script averages over energy, so counts and shares are approximate.", "A shell's centre is the mean energy of the middle 80% of its filled states, over all its element's atoms, and its marks are the means around their 10% and 90% points. Its count includes its share of the bonds, so a formally empty shell has one too.", "What a shell has below the lowest energy that is counted, as in the 2s bands of N, O and F, is left out, so its count can be short.", "Energies are from the valence-band top, and states are counted down to −12 eV. A shell may have gaps between its marks, so its centre is a mean and needn't be a level. Weight in a distant band can pull a mark far out, and the centre too.", "The shares of the highest filled and the lowest empty state are means over any states that are degenerate with them. Those within 0.3 eV can differ, since a flatter band nearby can outweigh that state.", "The rest of the states lies in shells that aren't named, such as most elements' outer s, or in no orbital, as between the atoms. Most metals' empty p shells aren't projected on, so their neighbours' counts and shares take in part of that weight.", "The d shell of Eu is wide enough to take in part of the neighbours' states, so its weight in the filled states can be too high.", "These states are calculated without spin–orbit coupling, which would split Eu 4f.", "The remaining notes are on the crystal's structure and ground state.", "r²SCAN puts Eu's filled 4f levels too high, which narrows the gap of a compound of divalent Eu or closes it, and its volume can be 5% too small. It also binds trivalent Eu too weakly, by about 0.6 eV for each Eu atom beyond its usual error, in our test against measurement.", "Beside the open 4f shell of trivalent Ce, Eu or Yb, the gap in r²SCAN usually opens at the 4f levels, and was 4 to 8 times too narrow in our tests on five oxides.", "r²SCAN can choose the wrong magnetic order, or give one to a crystal that really has none."], "caution": "The crystal's structure or ground state is in some doubt; see the notes after the results.", "values": {"filled_shells": {"Eu 5d": {"electrons_per_atom": 1.1, "centre_eV": -3.33, "lower_mark_eV": -6.4, "upper_mark_eV": -1.2}, "Eu 4f": {"electrons_per_atom": 6.2, "centre_eV": -1.07, "lower_mark_eV": -1.9, "upper_mark_eV": -0.4}, "Al 3p": {"electrons_per_atom": 0.7, "centre_eV": -4.66, "lower_mark_eV": -7.2, "upper_mark_eV": -2.0}, "B 2p": {"electrons_per_atom": 1.0, "centre_eV": -4.86, "lower_mark_eV": -6.6, "upper_mark_eV": -2.6}, "O 2p": {"electrons_per_atom": 5.0, "centre_eV": -3.13, "lower_mark_eV": -6.7, "upper_mark_eV": -0.8}}, "shares_within_0.3_eV_of_the_valence_band_top_percent": {"O 2p": 88, "Eu 4f": 9, "B 2p": 1, "Eu 5d": 1, "the rest": 1}, "shares_within_0.3_eV_of_the_conduction_band_bottom_percent": {"Eu 4f": 85, "O 2p": 13, "Eu 5d": 1, "the rest": 1}, "shares_of_the_highest_filled_state_percent": {"O 2p": 83, "Eu 4f": 14, "B 2p": 1, "Eu 5d": 1, "the rest": 1}, "shares_of_the_lowest_empty_state_percent": {"Eu 4f": 89, "O 2p": 9, "the rest": 1}, "other_spins_edge_below_the_valence_band_top_eV": 0.12, "other_spins_edge_above_the_conduction_band_bottom_eV": 3.9, "top_and_bottom_have_opposite_spins": false}, "structure": {"cell": {"a": 7.308, "b": 9.226, "c": 5.925, "beta": 114.28}, "sites": [["Eu", "2a", 0, 0, 0], ["Al", "2a", 0, 0.5759, 0], ["Al", "4c", 0.2191, 0.2378, 0.5493], ["B", "2b", 0, 0.519, 0.5], ["B", "2b", 0, 0.9587, 0.5], ["B", "4c", 0.2175, 0.2945, 0.0569], ["O", "2b", 0, 0.1084, 0.5], ["O", "2b", 0, 0.3689, 0.5], ["O", "4c", 0.074, 0.5931, 0.3518], ["O", "4c", 0.1031, 0.8898, 0.3863], ["O", "4c", 0.1703, 0.2135, 0.2174], ["O", "4c", 0.1985, 0.442, 0.0362], ["O", "4c", 0.2, 0.728, 0.0897]], "relaxed_in": "r²SCAN", "starting_structure": "a calculated one from the Materials Project"}, "ground_state": {"method": "r²SCAN", "program": "our DFT code", "energy_above_hull_meV_per_atom": 0, "magnetic_order": "ferromagnetic", "kind_of_order_is_decided_in_this_method": false}, "notes_on_the_results": {"notes": ["The remaining notes are on the crystal's structure and ground state.", "The crystal's relaxation began in space group R32 with 20 atoms in the primitive cell, and didn't keep that symmetry.", "Its Eu has a moment of about 6 μB, which marks it as trivalent, or nearly so. The real trivalent ion has no moment in its ground state, since its orbital moment, which is left out here, cancels its spin. r²SCAN also puts its one empty majority-spin 4f level at or just above the Fermi level, which closes any real gap or makes it far too narrow.", "The magnetic order is undecided, since the lowest states are too close to rank with confidence."]}, "run_times": {"this_property": ["Our DFT code, r²SCAN single point with density of states (20 atoms, 6×6×6 k-mesh, 10×10×10 k-mesh for the density of states, spin-polarised): 1.7 min on 16 vCPUs (AMD EPYC)."]}}